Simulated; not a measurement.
{"formula": "Mg6Ag10In", "space_group": "P-31m", "property": "relaxed structure and formation energy", "method": {"name": "r²SCAN", "program": "dft", "known_error": "On alloys and other crystals with few anions or none in our tests, it missed measured formation enthalpies by 0.05 eV per atom and volumes by 1.5% on average. Its competing phases and elements may have used any of our builds. Put on one zero, their energies agreed within 0.13 meV per atom in nine of ten, but about one magnetic run in fifty ended in another state."}, "notes": ["A learned potential took the relaxation's first steps, and DFT finished it. No distortion of lower symmetry was looked for, except any that an order of spins or orbitals brings, so the crystal may be unstable against one.", "The hull is built from a list of measured and predicted phases of these elements, in the same method. Most of those were relaxed by a learned potential and then loosely by DFT, which in a few left the potential's cell as it was.", "In our tests the cohesive energies of 22 transition metals missed by 0.4 eV per atom on average, and a compound carries its elements' errors in proportion.", "The states at the Fermi level are averaged over about 0.1 eV.", "A label such as Ag1 counts that element's sites, in the structure's order.", "The formation energy is relative to hcp Mg, fcc Ag and tetragonal In.", "Our list of phases has no other structure of this formula, so none was compared."], "structure": {"cell": {"a": 8.012, "c": 5.643}, "sites": [["Mg", "6k", 0.3613, 0, 0.191], ["Ag", "2c", "1/3", "2/3", 0], ["Ag", "2d", "1/3", "2/3", 0.5], ["Ag", "6k", 0.2963, 0, 0.6718], ["In", "1a", 0, 0, 0]], "relaxed_in": "r²SCAN", "before_relaxation": {"source": "a calculated one from the Alexandria database", "space_group": "P-31m", "cell": {"a": 8.073, "c": 5.715}, "sites": [["Mg", "6k", 0.3644, 0, 0.1959], ["Ag", "2c", "1/3", "2/3", 0], ["Ag", "2d", "1/3", "2/3", 0.5], ["Ag", "6k", 0.2944, 0, 0.676], ["In", "1a", 0, 0, 0]]}}, "values": {"formation_energy_eV_per_atom": -0.107, "energy_above_hull_meV_per_atom": 66, "cohesive_energy_eV_per_atom": 2.54, "band_gap_eV": 0.0, "states_at_fermi_level_per_eV_per_atom": 0.31, "unenhanced_sommerfeld_coefficient_mJ_per_K2_per_mol_of_atoms": 0.72, "density_g_per_cm3": 7.09, "volume_Å3_per_atom": 18.45, "magnetic_order": "none", "dimensions_of_bonding": 3, "is_polar": false, "nearest_neighbours_Å": {"Mg–Ag": 2.76, "Ag–Ag": 2.82, "Ag–In": 3.01}, "neighbours": {"Mg": "9 Ag at 2.76 to 3.10 Å, 1 In at 3.09 Å and 1 Mg at 3.10 Å", "Ag1": "6 Mg at 2.78 Å and 2 Ag at 2.82 Å", "Ag2": "8 Ag (2 at 2.82 and 6 at 2.99 Å) and 6 Mg at 3.10 Å", "Ag3": "5 Mg at 2.76 to 2.98 Å, 4 Ag (2 at 2.99 and 2 at 3.06 Å) and 1 In at 3.01 Å", "In": "6 Ag at 3.01 Å and 6 Mg at 3.09 Å"}, "lowest_mixture_of_other_formulas": [{"formula": "Mg5Ag6In", "space_group": "Immm", "share_of_atoms": 0.618, "formation_energy_eV_per_atom": -0.198, "structure_is_from": "Alexandria"}, {"formula": "MgAg3", "space_group": "Cmcm", "share_of_atoms": 0.338, "formation_energy_eV_per_atom": -0.13, "structure_is_by_analogy": true}, {"formula": "Mg3Ag7In2", "space_group": "I4/mmm", "share_of_atoms": 0.044, "formation_energy_eV_per_atom": -0.15, "structure_is_from": "Alexandria"}], "energy_above_that_mixture_meV_per_atom": 66}, "notes_on_the_results": {"notes": ["No lower state came from starting with parallel spins."]}, "run_times": {"relaxation_and_ground_state": ["The learned potential PET-MAD, first guess at the structure, which DFT may not use (17 atoms): 12 s on 4 vCPUs (AMD EPYC).", "r²SCAN single point, 2 runs (17 atoms): 22 s (175 k-points, light settings) and 44 s (36 k-points, spin-polarised) on 4 vCPUs (Intel Xeon).", "r²SCAN single point, 3 runs (17 atoms): from 14 s (175 k-points, spin-polarised, light settings) to 24 s (324 k-points) on 16 vCPUs (Intel Xeon), summing to 57 s.", "r²SCAN relaxation (17 atoms, 175 k-points, 4 steps): 12 s on 16 vCPUs (AMD EPYC).", "r²SCAN single point with band energies (17 atoms, 175 k-points, bands at 95 k-points): 13 s on 16 vCPUs (AMD EPYC).", "Together these used 27 vCPU-minutes."]}}